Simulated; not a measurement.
{"material": "amorphous SiO₂/largely crystalline HfO₂ with an oxide layer of 50% B and 50% Ca, at 10.9×10¹⁴ cations/cm²", "family": "thinner and thicker dipole layers between amorphous silica and largely crystalline hafnia", "design": {"dopant": "B", "codopant": "Ca", "share": 50, "cations": 12}, "added_cations_1e14_per_cm2": {"B": 5.44, "Ca": 5.44}, "method": "Learned potentials made this structure. NEP89 quenched the two films, and PET-MAD relaxed them, and then, with every mass set to 25 u, melted the middle of the stack at 5000 K, held it at 3200 K for 4.5 ps, cooled it to 1400 K in 9 ps and then to 100 K, and relaxed it. r²SCAN at 500 eV (PAW, Γ point, dipole correction) then relaxed it for up to 12 steps, towards 0.12 eV/Å. Atoms tagged 0 stayed where the potentials put them, and those tagged 2 moved as one body. The undoped stacks' and crystalline oxides' values were calculated beforehand in the DFT code, with the same PAW files. A threshold shift is the vacuum step of a blank, which is the same stack with a layer of HfO₂, less this stack's. The blank's layer has as many cations as this one. What HSE06 adds to the blank is taken from a blank with eight. No cell was tested for whether bonds still join the silica to the hafnia.", "check_against_measurements": "At this dose the method failed its check. With La, Al and Y, mean shifts from the blank were 0.37 V off, where predicting no shift gives 0.29, though the three came out in the measured order. From the stack with no layer, which wasn't the check's zero, they were 0.20 V off. The measured values were interpolated or scaled from other doses, and the other elements and quantities are unchecked at this one. No measured shift was compared for B. No measured shift was compared for Ca.", "limits": "There is no silicon channel, gate metal or fixed charge, and the layer was put at the interface by hand. The potentials have no explicit long-range electrostatics. PET-MAD's energies favour large dipoles more than r²SCAN's do, so it probably exaggerates differences between layers. The slab's free faces can set its gap. The melt's height is fixed by an assumed volume for each oxide, which the added thickness mostly repeats.", "note": "This is one small glass. Its step scatters from glass to glass by 0.6 to 1.2 V, depending on the layer, so only the mean of many is a prediction. A state's shares are as the DFT code divides it among the atoms, and another division would give other shares.", "zero_of_the_shifts": "The blank only adds HfO₂ to HfO₂, which should shift nothing, yet its vacuum step lies 0.41 ± 0.05 V from that of the stack with no layer, for an unknown cause. So the zero of these shifts is unsure by about that much, and those from the blank were mostly more negative than the measured ones.", "threshold_shift_of_all_cells_V": {"mean": -0.853, "standard_error": 0.074, "cells": 128, "mean_from_the_stack_with_no_layer": -0.443}, "r2SCAN": {"vacuum_step_hafnia_less_silica_eV": -0.527, "slab_gap_eV": 3.827, "highest_filled_state_shares": {"O": 0.93, "Si": 0.01, "Hf": 0.0, "Ca": 0.02, "B": 0.04}, "lowest_empty_state_shares": {"O": 0.39, "Si": 0.0, "Hf": 0.61, "Ca": 0.0, "B": 0.0}, "threshold_shift_V": -0.73, "largest_force_left_eV_per_angstrom": 0.112, "dopants": {"B": {"effective_coordination_number": 2.93, "oxygen_bond_angstrom": 1.368, "share_of_its_oxygens_on_Si": 0.33, "share_of_its_oxygens_on_Hf": 0.33}, "Ca": {"effective_coordination_number": 5.04, "oxygen_bond_angstrom": 2.33, "share_of_its_oxygens_on_Si": 0.31, "share_of_its_oxygens_on_Hf": 0.59}}, "Si_O_Si_bridges": 44, "oxygens_on_one_Si": 8, "O_O_bonds": 0}, "HSE06_on_that_structure": {"vacuum_step_hafnia_less_silica_eV": -0.642, "slab_gap_eV": 4.928}, "structure_from_the_learned_potentials": {"cell_angstrom": [10.5, 10.5, 30.0], "elements": "O Si Si O O Si Si O O Si O O Si O O O O O Si O O O O O O O O O Si O O Si O O O Si Si O O O Si O O O Si O O Si O O Si Si Si O Si O O O O Si O O Si Si Si O Si Si O O O O Hf Hf O Hf Hf O O O Hf Hf O O O O O O O O O O Hf O O O Hf Hf Hf O O O O O O Hf O Hf O O O O O O O O O Hf Hf Hf O O O Hf O O O Hf O O Hf Hf Hf O O Hf O O Hf O O Hf O Hf Ca O O O Ca Ca O O O Ca O O B B B O O O O O Ca O B B B O Ca", "tags": "100010111110100100110000101010101110111100001000010111000110101000100110121112112212122212122221121221112221121211222221211111121211212222111122111111111111111111111111111", "positions_angstrom": [[10.193, 0.058, 10.254], [2.773, 7.508, 6.352], [5.548, 6.995, 7.156], [3.584, 1.217, 8.097], [2.688, 1.29, 10.558], [3.217, 6.475, 8.862], [10.129, 4.922, 10.915], [2.938, 2.653, 12.694], [7.224, 6.399, 12.32], [6.244, 7.626, 12.794], [7.605, 2.585, 9.543], [2.497, 7.604, 7.951], [2.447, 1.167, 12.214], [8.548, 8.969, 6.194], [0.393, 4.509, 6.93], [3.352, 10.437, 12.709], [6.854, 7.806, 7.668], [10.115, 5.268, 9.293], [4.038, 1.11, 9.665], [3.115, 6.36, 10.451], [9.142, 8.653, 8.764], [6.147, 5.694, 6.394], [2.276, 0.732, 5.964], [8.913, 0.657, 7.731], [6.549, 4.318, 15.591], [10.33, 0.14, 5.587], [0.876, 0.93, 12.438], [8.212, 4.478, 7.638], [10.153, 0.023, 11.907], [4.796, 1.503, 5.814], [8.705, 4.399, 11.532], [2.027, 4.667, 6.884], [0.766, 3.869, 11.132], [10.307, 8.96, 12.341], [4.924, 10.375, 10.195], [0.05, 9.358, 9.184], [6.157, 3.348, 9.657], [8.829, 7.666, 17.845], [4.701, 7.178, 12.489], [2.047, 7.615, 12.409], [6.69, 4.342, 7.095], [7.545, 0.778, 5.47], [4.416, 7.71, 6.2], [2.776, 3.269, 6.474], [6.327, 10.203, 11.055], [5.593, 3.934, 8.237], [2.401, 5.958, 5.916], [9.656, 5.201, 7.746], [9.346, 6.672, 7.135], [6.485, 0.633, 12.4], [8.824, 0.057, 6.199], [3.013, 3.925, 13.739], [0.637, 7.782, 11.612], [0.909, 8.29, 10.071], [1.202, 10.078, 6.292], [2.55, 5.073, 8.372], [4.798, 6.534, 8.516], [10.367, 6.384, 11.617], [4.872, 2.455, 10.106], [6.364, 1.635, 6.228], [6.242, 4.545, 10.707], [6.475, 1.238, 7.81], [7.23, 4.849, 11.979], [3.366, 1.736, 6.581], [7.773, 1.135, 8.793], [0.888, 9.844, 7.882], [3.283, 6.653, 12.079], [8.456, 7.984, 7.46], [6.737, 3.186, 5.982], [3.13, 5.13, 12.617], [7.471, 0.044, 9.939], [1.851, 8.677, 5.698], [4.68, 3.169, 20.442], [4.668, 2.256, 24.104], [4.827, 9.815, 18.846], [8.15, 3.37, 20.332], [2.896, 0.583, 19.062], [2.917, 1.108, 24.528], [10.257, 2.45, 16.648], [6.063, 6.916, 17.381], [2.915, 10.174, 23.0], [6.421, 10.172, 22.999], [9.831, 2.221, 20.402], [4.668, 3.509, 22.522], [1.363, 7.018, 19.169], [6.42, 8.799, 24.469], [9.918, 8.798, 24.48], [8.179, 8.761, 22.517], [3.979, 9.179, 14.66], [2.916, 6.36, 24.529], [8.117, 9.806, 18.635], [4.668, 0.785, 22.713], [9.916, 4.918, 23.005], [8.168, 6.037, 22.709], [6.419, 1.107, 24.527], [4.697, 1.905, 18.709], [8.262, 8.735, 20.452], [4.668, 7.507, 24.101], [2.832, 5.634, 18.98], [1.16, 8.761, 22.517], [8.17, 3.511, 22.52], [2.883, 4.6, 20.792], [1.016, 4.46, 18.833], [6.438, 2.125, 20.605], [1.167, 0.788, 22.711], [2.915, 4.92, 23.007], [4.667, 6.034, 22.714], [1.138, 3.116, 20.405], [6.386, 4.676, 20.899], [6.42, 3.549, 24.475], [9.865, 4.741, 20.776], [8.17, 0.788, 22.708], [3.018, 1.978, 20.733], [1.203, 9.878, 18.86], [1.167, 3.51, 22.525], [2.914, 8.8, 24.468], [6.418, 6.359, 24.527], [8.17, 2.255, 24.102], [6.418, 4.921, 23.004], [6.192, 5.981, 19.093], [4.669, 8.759, 22.517], [4.76, 4.534, 18.882], [2.945, 9.597, 20.776], [6.402, 0.822, 18.957], [10.011, 5.235, 16.914], [9.898, 9.911, 20.899], [9.724, 7.417, 20.346], [8.169, 7.507, 24.1], [6.503, 10.01, 20.815], [9.914, 3.547, 24.478], [9.972, 5.89, 18.905], [1.146, 3.839, 16.607], [1.164, 7.508, 24.101], [4.224, 7.021, 19.544], [9.915, 6.355, 24.529], [9.918, 10.169, 23.002], [9.918, 1.104, 24.53], [1.166, 6.035, 22.713], [4.853, 8.666, 20.434], [7.873, 2.193, 18.543], [3.14, 0.151, 17.049], [0.985, 8.663, 20.341], [2.918, 3.55, 24.48], [1.167, 2.254, 24.107], [8.395, 3.542, 16.79], [8.031, 4.96, 18.836], [6.523, 8.723, 11.606], [8.161, 9.335, 16.273], [4.792, 8.899, 16.614], [2.768, 3.843, 10.616], [8.825, 0.558, 12.639], [6.641, 7.496, 20.339], [7.451, 0.444, 14.599], [7.656, 6.786, 15.868], [2.702, 2.41, 16.473], [6.57, 7.91, 14.31], [5.913, 4.109, 14.417], [8.381, 8.905, 17.587], [7.324, 10.428, 15.874], [1.494, 1.964, 18.801], [2.854, 0.818, 14.772], [6.432, 0.401, 16.771], [4.507, 3.895, 14.474], [2.842, 5.091, 17.112], [4.543, 3.574, 16.85], [1.76, 4.142, 14.674], [3.429, 10.216, 14.108], [7.591, 0.515, 13.239], [2.866, 1.1, 16.119], [6.589, 4.022, 13.222], [10.031, 1.002, 18.428]]}, "structure_after_r2SCAN": {"cell_angstrom": [10.5, 10.5, 30.0], "elements": "O Si Si O O Si Si O O Si O O Si O O O O O Si O O O O O O O O O Si O O Si O O O Si Si O O O Si O O O Si O O Si O O Si Si Si O Si O O O O Si O O Si Si Si O Si Si O O O O Hf Hf O Hf Hf O O O Hf Hf O O O O O O O O O O Hf O O O Hf Hf Hf O O O O O O Hf O Hf O O O O O O O O O Hf Hf Hf O O O Hf O O O Hf O O Hf Hf Hf O O Hf O O Hf O O Hf O Hf Ca O O O Ca Ca O O O Ca O O B B B O O O O O Ca O B B B O Ca", "tags": "100010111110100100110000101010101110111100001000010111000110101000100110121112112212122212122221121221112221121211222221211111121211212222111122111111111111111111111111111", "positions_angstrom": [[10.22, 0.107, 10.18], [2.773, 7.508, 6.352], [5.548, 6.995, 7.156], [3.584, 1.217, 8.097], [2.705, 1.322, 10.59], [3.217, 6.475, 8.862], [10.113, 5.029, 10.926], [3.007, 2.603, 12.722], [7.112, 6.344, 12.536], [6.165, 7.682, 12.728], [7.602, 2.573, 9.56], [2.497, 7.604, 7.951], [2.453, 1.122, 12.289], [8.548, 8.969, 6.194], [0.393, 4.509, 6.93], [3.242, 10.199, 12.482], [6.854, 7.806, 7.668], [10.115, 5.268, 9.293], [4.023, 1.114, 9.67], [3.084, 6.395, 10.435], [9.142, 8.653, 8.764], [6.147, 5.694, 6.394], [2.276, 0.732, 5.964], [8.913, 0.657, 7.731], [6.657, 4.364, 15.397], [10.33, 0.14, 5.587], [0.846, 1.042, 12.37], [8.212, 4.478, 7.638], [10.165, 0.117, 11.822], [4.796, 1.503, 5.814], [8.69, 4.474, 11.488], [2.027, 4.667, 6.884], [0.795, 4.061, 11.236], [10.332, 9.072, 12.334], [4.901, 10.33, 10.085], [0.05, 9.358, 9.184], [6.158, 3.357, 9.658], [9.149, 7.858, 17.367], [4.637, 7.228, 12.456], [1.961, 7.501, 12.44], [6.69, 4.342, 7.095], [7.545, 0.778, 5.47], [4.416, 7.71, 6.2], [2.776, 3.269, 6.474], [6.296, 10.12, 10.925], [5.593, 3.934, 8.237], [2.401, 5.958, 5.916], [9.656, 5.201, 7.746], [9.346, 6.672, 7.135], [6.425, 0.57, 12.25], [8.824, 0.057, 6.199], [3.048, 3.922, 13.728], [0.603, 7.834, 11.622], [0.921, 8.321, 10.086], [1.202, 10.078, 6.292], [2.55, 5.073, 8.372], [4.798, 6.534, 8.516], [10.178, 6.53, 11.584], [4.897, 2.442, 10.114], [6.364, 1.635, 6.228], [6.255, 4.621, 10.64], [6.475, 1.238, 7.81], [7.211, 4.849, 11.948], [3.366, 1.736, 6.581], [7.773, 1.135, 8.793], [0.888, 9.844, 7.882], [3.243, 6.611, 12.067], [8.456, 7.984, 7.46], [6.737, 3.186, 5.982], [3.227, 5.062, 12.504], [7.468, -0.014, 9.865], [1.851, 8.677, 5.698], [4.945, 3.384, 20.077], [4.912, 2.46, 23.715], [5.029, 10.011, 18.461], [8.407, 3.581, 19.965], [3.171, 0.802, 18.644], [3.161, 1.312, 24.139], [10.395, 2.553, 16.298], [6.386, 7.132, 16.999], [3.159, 10.378, 22.612], [6.664, 10.376, 22.61], [10.145, 2.445, 19.976], [4.911, 3.713, 22.133], [1.631, 7.262, 18.772], [6.664, 9.003, 24.08], [10.162, 9.002, 24.091], [8.422, 8.965, 22.128], [3.69, 8.926, 14.529], [3.159, 6.564, 24.14], [8.381, 9.961, 18.262], [4.912, 0.988, 22.324], [10.159, 5.122, 22.616], [8.411, 6.241, 22.32], [6.662, 1.311, 24.138], [4.954, 2.087, 18.387], [8.506, 8.927, 20.095], [4.911, 7.711, 23.712], [3.075, 5.834, 18.605], [1.403, 8.965, 22.128], [8.414, 3.715, 22.131], [3.145, 4.806, 20.413], [1.236, 4.718, 18.534], [6.685, 2.329, 20.269], [1.41, 0.992, 22.323], [3.158, 5.124, 22.618], [4.91, 6.238, 22.325], [1.43, 3.322, 20.016], [6.623, 4.875, 20.514], [6.663, 3.753, 24.086], [10.065, 4.962, 20.416], [8.413, 0.992, 22.32], [3.21, 2.16, 20.313], [1.45, 10.17, 18.494], [1.41, 3.713, 22.136], [3.157, 9.004, 24.08], [6.661, 6.563, 24.139], [8.413, 2.458, 23.714], [6.661, 5.125, 22.615], [6.437, 6.175, 18.695], [4.912, 8.963, 22.128], [5.02, 4.718, 18.51], [3.188, 9.791, 20.387], [6.658, 0.994, 18.646], [10.228, 5.337, 16.598], [10.139, 10.124, 20.509], [9.969, 7.644, 19.93], [8.413, 7.711, 23.711], [6.734, 10.205, 20.424], [10.157, 3.75, 24.09], [10.206, 6.105, 18.526], [1.315, 3.897, 16.422], [1.408, 7.712, 23.713], [4.486, 7.219, 19.114], [10.158, 6.559, 24.141], [10.162, 10.373, 22.614], [10.161, 1.308, 24.141], [1.409, 6.239, 22.325], [5.086, 8.851, 20.041], [8.122, 2.357, 18.221], [3.415, 0.436, 16.62], [1.236, 8.898, 19.944], [3.161, 3.753, 24.091], [1.41, 2.458, 23.718], [8.578, 3.71, 16.448], [8.265, 5.147, 18.469], [6.505, 8.616, 11.425], [8.35, 9.549, 15.906], [5.041, 8.994, 16.191], [2.753, 3.793, 10.624], [8.776, 0.695, 12.351], [6.888, 7.699, 19.926], [7.529, 0.696, 14.353], [7.932, 7.06, 15.446], [2.891, 2.538, 15.643], [6.501, 8.24, 14.169], [5.991, 4.1, 14.258], [8.643, 9.087, 17.199], [7.492, 10.641, 15.598], [1.876, 2.345, 18.191], [2.554, 0.579, 14.403], [6.624, 0.589, 16.516], [4.601, 3.998, 14.324], [3.079, 5.102, 16.817], [4.719, 3.564, 16.589], [1.747, 4.415, 14.484], [3.204, 9.919, 13.87], [7.584, 0.632, 13.002], [2.929, 1.181, 15.602], [6.649, 3.836, 13.072], [10.274, 1.195, 18.062]]}, "run_times": ["melt and quench of 2 cells with the learned potential PET-MAD, 64 runs (171 atoms): 2,069 to 6,524 s each on 4 vCPUs (AMD EPYC, Intel Xeon).", "r²SCAN relaxation, 128 runs (171 atoms): 123 to 849 s each on 16 vCPUs (AMD EPYC, Intel Xeon).", "HSE06 single point, 4 runs (171 atoms): 473 to 707 s each on 16 vCPUs (AMD EPYC)."]}